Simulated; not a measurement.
{"formula": "Yb2In", "space_group": "Pnma", "property": "electric field gradients and quadrupole couplings", "method": {"name": "r²SCAN", "program": "dft", "known_error": "In our tests on 74 crystals, 83 quadrupole couplings of various elements lay typically 10% from the measured ones, and within 25% four times in five, though small ones can be far off."}, "notes": ["The gradients are for atoms at rest. Vzz is the tensor's principal value of largest size. A coupling is the size of eQVzz/h, for the isotope's tabulated quadrupole moment Q (Stone, IAEA, INDC(NDS)-0833, 2021). A site's number counts its element's sites in the structure's order.", "Spin–orbit coupling is left out, which can move the gradients at and beside Yb and In. In our tests it moved some heavy elements' by next to nothing, and Bi's in Bi₂Se₃ by over half.", "The remaining notes are on the crystal's structure and ground state.", "r²SCAN binds trivalent Yb too weakly, by about 0.6 eV for each Yb atom beyond its usual error, and divalent YbCl₂ by 0.4, in our tests against measurement. It also puts Yb's filled 4f levels too high, which narrows the gap of a compound of divalent Yb or closes it."], "caution": "Some of these results are doubtful; see the notes after them.", "values": {"sites": {"Yb1": {"Vzz_1e21_V_per_m2": null}, "Yb2": {"Vzz_1e21_V_per_m2": null}, "In": {"Vzz_1e21_V_per_m2": 5.59, "asymmetry": 0.9, "Vzz_axis": "along a (towards a neighbouring Yb)", "isotope": "115In", "quadrupole_coupling_size_MHz": 104, "highest_NQR_line_MHz": 16.2}}}, "structure": {"cell": {"a": 6.913, "b": 5.235, "c": 9.643}, "sites": [["Yb", "4c", 0.0287, 0.25, 0.2121], ["Yb", "4c", 0.1856, 0.25, 0.571], ["In", "4c", 0.2207, 0.25, 0.8971]], "relaxed_in": "r²SCAN", "starting_structure": "a calculated one from the Materials Project"}, "ground_state": {"method": "r²SCAN", "program": "dft", "energy_above_hull_meV_per_atom": 0, "magnetic_order": "none"}, "notes_on_the_results": {"notes": ["In 10²¹ V/m², Vzz comes out as +4.64 (asymmetry 0.58) at Yb1 and +3.49 (asymmetry 0.21) at Yb2. That isn't given as a value, since the f shell may be partly filled, and this calculation can't be relied on for which of its orbitals are filled.", "By Löwdin's projections, In's p orbital along the axis of Vzz holds 0.73 electrons, and the two across it 0.82 each on average. These counts move charge from anions to cations, so they compare only between sites with like neighbours, and to about 0.03 electron. In our tests an imbalance of under 0.2 electron followed the gradient poorly.", "Where the asymmetry is near 1, Vzz's sign and axis say little.", "The remaining notes are on the crystal's structure and ground state.", "One compound that might be among its lowest competing phases, Yb₂₈In₁₁ (structure by analogy, space group Imm2, with 39 atoms in its primitive cell), went uncalculated, so the energy above the hull may be too low.", "Spin–orbit coupling takes the ground state's density of states at the Fermi level from 1.49 to 3.84 per eV per atom. So large a change may come from a sharp peak, and is then unreliable."]}, "run_times": {"this_property": ["r²SCAN single point with electric field gradients, 2 runs (12 atoms): 21 s (280 k-points) and 44 s (540 k-points) on 16 vCPUs (AMD EPYC).", "r²SCAN single point (12 atoms, 280 k-points): 36 s on 16 vCPUs (AMD EPYC).", "Together these used 27 vCPU-minutes."]}}